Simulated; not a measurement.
{"formula": "Li4Sc3PuSe8", "space_group": "R-3m", "property": "band gap", "method": {"name": "HSE06, without phonons or spin–orbit coupling", "program": "dft", "known_error": "We have no test on such magnets, and in our tests on four magnetic dioxides of actinides HSE06 missed the measured gap by 0.3 eV on average."}, "notes": ["Whether the gap is direct is left open, since the calculated cell is nearly 4 copies of a smaller one, whose bands it folds together.", "Spin–orbit coupling, which is left out, splits a partly filled f shell, and may change this gap markedly.", "The remaining notes are on the crystal's structure and ground state.", "A partly filled 5f shell has several states in r²SCAN, and a calculation can end in one that is up to 0.1 eV per atom above the lowest, with another gap and another ranking of the magnetic orders.", "r²SCAN puts the filled 5f levels of plutonium too high and the empty ones too low, so the real gap may be much wider than r²SCAN's.", "r²SCAN can choose the wrong magnetic order, or give one to a crystal that really has none."], "caution": "The crystal's structure or ground state is in some doubt; see the notes after the results.", "structure": {"cell": {"a": 7.886, "c": 19.246}, "sites": [["Li", "3a", 0, 0, 0], ["Li", "9e", 0.5, 0, 0], ["Sc", "9d", 0.5, 0, 0.5], ["Pu", "3b", 0, 0, 0.5], ["Se", "6c", 0, 0, 0.2464], ["Se", "18h", 0.1589, 0.8411, 0.0846]], "relaxed_in": "r²SCAN", "starting_structure": "a calculated one from the Alexandria database"}, "values": {"band_gap_eV": 1.55, "gap_type": null, "least_direct_gap_eV": null, "band_gap_with_spin_orbit_eV": null}, "ground_state": {"method": "r²SCAN", "program": "dft", "energy_above_hull_meV_per_atom": 15, "band_gap_eV": 0.74, "band_gap_with_spin_orbit_eV": 0.56, "magnetic_order": "ferromagnetic", "kind_of_order_is_decided_in_this_method": false}, "notes_on_the_results": {"notes": ["HSE06 with spin–orbit coupling isn't set up here for magnets. The change that the coupling makes in r²SCAN would leave a gap of 1.37 eV, but what it does to this partly filled shell there needn't hold in HSE06.", "The remaining notes are on the crystal's structure and ground state.", "The ground state's moments on plutonium are the spins alone, without the orbital moments that spin–orbit coupling brings. The real moments on plutonium, and their order, may be quite different, or they may vanish.", "The magnetic order is undecided, since the lowest states are too close to rank with confidence."]}, "run_times": {"this_property": ["HSE06 single point with band energies, 2 runs (16 atoms, 3×3×3 k-mesh, bands at 8 k-points, spin-polarised): 7.8 to 17 min each on 16 vCPUs.", "PBEsol+U single point, 2 runs (16 atoms, 2×2×2 k-mesh, spin-polarised): 19 to 44 s each on 4 vCPUs (Intel Xeon).", "PBEsol+U search for the lowest filling of the orbitals (16 atoms, 2×2×2 k-mesh, spin-polarised, light settings): 1.9 min on 4 vCPUs (Intel Xeon).", "Together these used 6.8 vCPU-hours."]}}